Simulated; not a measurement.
{"formula": "Hf3Ir2PdAl3", "space_group": "P-62m", "property": "plasma frequency and Fermi velocity", "method": {"name": "r²SCAN", "program": "The DFT code and BoltzTraP2 26.3.1", "known_error": "In our tests on 28 metals, its plasma frequencies missed the measured ones by 13% in the median and were mostly too high, most of all in the magnets Fe and FeSn, at 1.7 and 2.6 times the measured."}, "notes": ["BoltzTraP2 interpolated the bands from 132 irreducible k-points. The sums over the Fermi surface are at 300 K, without spin–orbit coupling. The plasma frequency is Drude's, unscreened. All electrons are taken to have one mean free path λ, which isn't calculated. Correlations that make electrons heavier are left out."], "values": {"plasma_frequency_eV": 3.53, "rms_fermi_velocity_1e5_m_per_s": 3.98, "resistivity_times_mean_free_path_1e-16_ohm_m2": 19.6, "lowest_plasma_frequency_eV": 1.74, "highest_plasma_frequency_eV": 5.6, "resistivity_times_mean_free_path_along_best_axis_1e-16_ohm_m2": 8.9, "resistivity_times_mean_free_path_along_worst_axis_1e-16_ohm_m2": 49.1}, "structure": {"cell": {"a": 7.263, "c": 3.356}, "sites": [["Hf", "3f", 0.4033, 0, 0], ["Ir", "2d", "1/3", "2/3", 0.5], ["Pd", "1a", 0, 0, 0], ["Al", "3g", 0.7358, 0, 0.5]], "relaxed_in": "r²SCAN", "starting_structure": "a calculated one from the Open Quantum Materials Database"}, "ground_state": {"method": "r²SCAN", "program": "dft", "energy_above_hull_meV_per_atom": 0, "magnetic_order": "none"}, "notes_on_the_results": {"notes": ["The plasma frequency is 1.74 eV in the ab plane and 5.60 along c, with a root mean square of 3.53. On their own k-mesh, these sums have 0.51 states per eV and atom at the Fermi level.", "The resistivity times λ is 49.1 × 10⁻¹⁶ Ω m² in the ab plane and 8.90 along c, with a harmonic mean of 19.6."]}, "run_times": {"this_property": ["r²SCAN single point with band energies, 2 runs (9 atoms, 432 k-points): 33 s (bands at 64 k-points) and 44 s (bands at 132 k-points) on 4 vCPUs (AMD EPYC).", "r²SCAN single point with band energies (9 atoms, 432 k-points, bands at 320 k-points): 16 s on 16 vCPUs (AMD EPYC).", "BoltzTraP2, band interpolation and Boltzmann transport, 2 runs (9 atoms, 5 bands): 4 s (132 irreducible k-points) and 6 s (64 irreducible k-points) on 4 vCPUs (Intel Xeon).", "Together these used 10 vCPU-minutes."]}}